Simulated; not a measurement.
{"formula": "CaPtIn", "space_group": "Pnma", "property": "surface energy and work function", "of": {"face": "(0 0 1)", "termination": "Ca, with Pt at 0.45 Å beneath it as cut"}, "method": {"name": "r²SCAN on a slab", "program": "dft", "known_error": "In our r²SCAN tests, work functions were 0.2 eV too low on average and up to 0.7 (37 faces of 16 crystals), and five elements' mean surface energies within 21% of measurement; compounds' are untested."}, "notes": ["The surface stress is rough: in our test on one face of a metal, it went from 0.8 to 1.9 N/m with the mesh and the thickness.", "The cut breaks 18.7 Ca–In (3.35 to 3.36 Å), 12.5 Ca–Pt (3.13 Å) and 6.2 Pt–In (2.76 Å) bonds per nm², for the two new faces together.", "The slab is bare and stoichiometric. A learned potential (PET-OMat) chose its cut and starting positions, from which r²SCAN relaxed it. A reconstruction may have been missed, and no other thickness was tried.", "The values leave out spin–orbit coupling."], "values": {"surface_energy_J_per_m2": 1.07, "work_function_eV": 3.04, "tensile_surface_stress_averaged_over_directions_N_per_m": 0.5, "outer_atoms_move_out_from_slab_middle_A": {"Ca": -0.06}}, "structure": {"cell": {"a": 7.289, "b": 4.398, "c": 8.379}, "sites": [["Ca", "4c", 0.0305, 0.25, 0.1773], ["Pt", "4c", 0.2688, 0.25, 0.8768], ["In", "4c", 0.1484, 0.25, 0.565]], "relaxed_in": "r²SCAN", "starting_structure": "a measured one from the Crystallography Open Database", "slab": {"atoms": 24, "thickness_A": 16.8, "surface_cell": {"a": 4.4, "b": 7.29, "gamma": 90.0}}}, "ground_state": {"method": "r²SCAN", "program": "dft", "energy_above_hull_meV_per_atom": 0, "magnetic_order": "none"}, "run_times": {"this_property": ["The learned potential PET-OMat, first guess at the structure, which DFT may not use (12 atoms): 11 s on 4 vCPUs (AMD EPYC).", "The learned potential PET-OMat, screening and relaxations of candidate slabs, 3 runs (at most 112 atoms): from 28 s (1 face) to 2.1 min (13 faces) on 16 vCPUs, summing to 3.3 min.", "r²SCAN relaxation in a fixed cell, 3 runs (cell with vacuum, 4 steps): from 33 s (24 atoms, 45 k-points) to 79 s (48 atoms, 20 k-points) on 16 vCPUs (AMD EPYC), summing to 2.6 min.", "r²SCAN single point, 6 runs: from 18 s (12 atoms, 819 k-points) to 83 s (24 atoms, 104 k-points, cell with vacuum) on 16 vCPUs (AMD EPYC), summing to 4.2 min.", "Together these used 2.7 vCPU-hours.", "These runs were for 3 cuts of its faces together."]}}